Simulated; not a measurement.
{"formula": "BiClF2", "space_group": "Cmcm", "property": "effective masses", "method": {"name": "r²SCAN+rVV10 without spin–orbit coupling or phonons, as the bare bands' conductivity masses, averaged over each edge's carriers at 300 K", "program": "The DFT code and BoltzTraP2 26.3.1", "known_error": "Without spin–orbit coupling, masses in compounds of Tl, Pb, Bi, Po or At can be far off, and in our tests on two lead chalcogenides were about four times the measured ones or more."}, "notes": ["A carrier's mass is the harmonic mean over directions.", "The distance to the next band is the least at one k-point, among the states within 0.1 eV of the edge.", "Spin–orbit coupling on its heavy atoms can change the masses markedly.", "Coordinates of k are in the reciprocal axes of the conventional cell.", "The remaining notes are on the crystal's structure and ground state.", "Without spin–orbit coupling, the gap in r²SCAN+rVV10 of a compound of Pb, Bi or Po can be far wider than the real one, as it is in PbTe and Bi₂Te₃.", "With spin–orbit coupling a gap in r²SCAN+rVV10 is usually too narrow, so it needn't be nearer the real one than the gap without."], "caution": "Some of these results are doubtful; see the notes after them.", "structure": {"cell": {"a": 3.867, "b": 9.882, "c": 7.103}, "sites": [["Bi", "4c", 0, 0.2577, 0.25], ["Cl", "4c", 0, 0.5469, 0.25], ["F", "8f", 0, 0.1762, 0.5661]], "relaxed_in": "r²SCAN+rVV10", "starting_structure": "a calculated one, made by putting other elements into a structure from the Materials Project or the Crystallography Open Database and relaxing it with the learned potential PET-OMat"}, "values": {"electron_mass_mₑ": 0.57, "electron_masses_by_direction_mₑ": {"along b": 0.28, "along a": 0.69, "along c": 5.1}, "electron_density_of_states_mass_mₑ": 1.1, "effective_density_of_conduction_states_at_300_K_per_cm3": 2.8e+19, "conduction_bottom_at": "zone-boundary point k = (0, 1, 0)", "distance_to_the_next_conduction_band_eV": 0.13, "hole_mass_mₑ": 1.5, "hole_masses_by_direction_mₑ": {"along b": 0.73, "along c": 2.3, "along a": 6.3}, "hole_density_of_states_mass_mₑ": 5.5, "effective_density_of_valence_states_at_300_K_per_cm3": 3.2e+20, "valence_top_at": "near k = (0.26, 1, 0.25)", "distance_to_the_next_valence_band_eV": 0.0}, "ground_state": {"method": "r²SCAN+rVV10", "program": "dft", "energy_above_hull_meV_per_atom": 14, "magnetic_order": "none"}, "notes_on_the_results": {"notes": ["HSE06 puts the valence top near k = (0.17, 1, 0.25), so the holes' masses may differ from these.", "The remaining notes are on the crystal's structure and ground state.", "The crystal's strongest bonds, judged by their lengths, formed layers before its relaxation, and now form a three-dimensional network."]}, "run_times": {"this_property": ["r²SCAN+rVV10 single point with band energies, 3 runs (8 atoms, 72 k-points): from 12 s (bands at 1 k-point) to 19 s (bands at 88 k-points) on 4 vCPUs (Intel Xeon), summing to 47 s.", "r²SCAN+rVV10 single point with band energies, 4 runs (8 atoms, 72 k-points): from 6 s (bands at 287 k-points) to 14 s (bands at 320 k-points) on 16 vCPUs (Intel Xeon), summing to 39 s.", "BoltzTraP2, band interpolation and Boltzmann transport (8 atoms, 5 bands, 701 irreducible k-points): 35 s on 4 vCPUs (AMD EPYC).", "Together these used 16 vCPU-minutes."]}}